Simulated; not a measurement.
{"formula": "Pd2IrTe6", "space_group": "P-31m", "property": "one free layer's structure and bands, and the energy to peel it off the crystal", "method": {"name": "r²SCAN+rVV10", "program": "dft", "known_error": "In our tests its exfoliation energies lay within the wide scatter of measurements for three crystals and 35% under the one measurement for a fourth, and of gapless layers only graphene has been compared, whose work function it put 0.3 eV too low."}, "notes": ["Energies are for each Å² that the layer has in the crystal.", "The layer's values leave out spin–orbit coupling.", "The shortest contact between the crystal's layers is Te–Te.", "The layer was relaxed with about 14 Å of vacuum between its images, keeping its symmetry, and wasn't tested for distortions or unstable vibrations. Its cell is converged to about 0.3% by its stress, with any steps made between relaxations in fixed cells.", "The space group and the ground state are the bulk crystal's, as are the sizes of the errors in the later notes, though their warnings about the method hold for the layer too."], "values": {"exfoliation_energy_meV_per_Å2": 41.4, "exfoliation_energy_meV_per_atom": 193, "layer_band_gap_eV": 0.0, "layer_states_at_fermi_level_per_eV_per_atom": 0.31, "layer_work_function_eV": 5.04, "layer_magnetic_order": "none", "layer_thickness_between_outermost_nuclei_Å": 2.91, "layer_strain_when_freed_percent": -3.6, "layer_spacing_in_the_crystal_Å": 5.23, "shortest_contact_between_layers_Å": 3.39}, "structure": {"free_layer": {"layer_group_in_its_standard_setting": "p-31m", "cell": {"a": 6.718, "b": 6.718, "gamma": 120.0}, "columns": ["element", "x", "y", "height_Å"], "atoms": [["Pd", 0.3333, 0.6667, 0.0], ["Pd", 0.6667, 0.3333, 0.0], ["Ir", 0.0, 0.0, 0.0], ["Te", 0.0, 0.3312, -1.455], ["Te", 0.3312, 0.0, -1.455], ["Te", 0.6688, 0.6688, -1.455], ["Te", 0.0, 0.6688, 1.455], ["Te", 0.3312, 0.3312, 1.455], ["Te", 0.6688, 0.0, 1.455]], "relaxed_in": "r²SCAN+rVV10"}, "bulk_crystal": {"cell": {"a": 6.968, "c": 5.233}, "sites": [["Pd", "2c", "1/3", "2/3", 0], ["Ir", "1a", 0, 0, 0], ["Te", "6k", 0.3266, 0, 0.2596]], "relaxed_in": "r²SCAN+rVV10", "starting_structure": "a guess, made by putting other elements into another crystal's structure, and relaxing or resizing it with learned potentials"}}, "ground_state": {"method": "r²SCAN+rVV10", "program": "dft", "energy_above_hull_meV_per_atom": 0, "magnetic_order": "none"}, "run_times": {"this_property": ["r²SCAN+rVV10 single point, 10 runs (9 atoms): from 12 s to 37 s (both of those: 832 k-points) on 16 vCPUs (AMD EPYC), summing to 3.5 min.", "r²SCAN+rVV10 single point, 2 runs (9 atoms, cell with vacuum): 17 s (64 k-points) and 17 s (81 k-points) on 4 vCPUs (AMD EPYC).", "r²SCAN+rVV10 relaxation in a fixed cell, 5 runs (9 atoms, 64 k-points, cell with vacuum, 5 steps): 10 to 13 s each on 16 vCPUs (AMD EPYC), summing to 57 s.", "r²SCAN+rVV10 single point with band energies (9 atoms, 81 k-points, bands at 54 k-points, cell with vacuum): 15 s on 16 vCPUs (AMD EPYC).", "Together these used 77 vCPU-minutes."]}}